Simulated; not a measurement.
{"formula": "Ag6AlF8", "space_group": "P-3m1", "property": "Bader charges", "method": {"name": "r²SCAN, with Bader's analysis of the density", "program": "our DFT code", "known_error": "In our tests on over 100 crystals, our DFT code's and VASP's mean charges of an element differed by 0.01 e in the median, and by about 0.3 e at most, in perchlorates, where our DFT code's match a calculation with all the electrons."}, "notes": ["Sites are numbered by element in the order of the structure's list, and are given only where an element's atoms differ by 0.05 e or more.", "A Bader charge is not an oxidation state: in a salt it's usually smaller, and in an alloy it also counts how the atoms share the space.", "Our own script averages the atoms' charges, and gives any maximum of the density on a bond between two like atoms of a non-metal or metalloid to those atoms.", "Electrons between the atoms, as in an electride, count as an atom's unless the density has a maximum there."], "structure": {"cell": {"a": 6.694, "c": 5.797}, "sites": [["Ag", "6i", 0.4757, 0.5243, 0.238], ["Al", "1a", 0, 0, 0], ["F", "2d", "1/3", "2/3", 0.5472], ["F", "6i", 0.1275, 0.8725, 0.8204]], "relaxed_in": "r²SCAN", "starting_structure": "a calculated one from the Alexandria database"}, "values": {"mean_charges_e": {"Ag": 0.63, "Al": 2.64, "F": -0.8}, "charges_of_unlike_sites_e": {"F1": -0.73, "F2": -0.82}, "mean_basin_volumes_Å3": {"Ag": 19.1, "Al": 3.0, "F": 13.1}}, "ground_state": {"method": "r²SCAN", "program": "our DFT code", "energy_above_hull_meV_per_atom": 119, "magnetic_order": "none"}, "notes_on_the_results": {"notes": ["The remaining notes are on the crystal's structure and ground state.", "The ground state's Fermi level lies about 1.3 eV above a gap of about 0.4 eV, with 1 electron between them for every 15 atoms."]}, "run_times": {"this_property": ["Our DFT code, r²SCAN single point with Bader charges (15 atoms, 486 k-points): 12 s on 16 vCPUs (Intel Xeon)."]}}